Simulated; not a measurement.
{"material": "amorphous La₅₇Ti₃₃Al₁₀ oxide", "family": "optical oxide films and glasses", "design": {"base": "La", "second": "Ti", "second_percent": 33, "third": "Al", "third_percent": 10, "fourth": null, "fourth_percent": 0}, "nominal_atomic_percent": {"Al": 3.75, "La": 21.39, "O": 62.48, "Ti": 12.38}, "method": "One cell of this glass, which learned potentials quenched from the melt and DFT then relaxed. One cell's values scatter about the glass's. Springs kept the hot anions from pairing. So fast a quench leaves more disorder than a real glass has, and the composition may really crystallise or unmix. VASP then calculated the cells in r²SCAN+rVV10 at one k-point, without spin. A cell counts as relaxed if no force is over 0.15 eV/Å. A learned potential proposes how the ions follow a strain or a field, and directions in which it slides are pinned. That can leave one cell's modulus a fifth too high. The moduli are Voigt's averages, an upper bound. Neighbours are counted within 1.32 times the cation's usual distance to its three nearest anions, and their means are over the cations. The mean bond length averages each kind of bond's median. The formation energy is from the elements' crystals and molecules, whose runs had their own cutoff and k-meshes, with no correction. The electrons' responses are plain r²SCAN's. The spectrum is of independent electrons on a finer mesh, with the empty bands raised by HSE06's shift. Tauc's line is fitted where α is 30,000 to 200,000 per cm, and no gap is given where it ends well below the cells' lowest transitions. The index is at 633 nm, from ε∞ in a finite field, with that spectrum's dispersion.", "check_against_measurements": {"summary": "Against measurements on dense films and bulk glasses of oxides and oxynitrides, this method's mean error, and its root-mean-square error in a change, were: density 1% low and 5% (45 cases); Young's modulus 18% low and 21% (29 cases); index 1% high and 3% (34 cases); dielectric constant κ 3% low and 37% (76 cases); Tauc gap 13% low and 23% (31 cases, and 1 with no value). Over amorphous materials of all sorts, they were 1% high and 2% for 50 bond lengths, and 1% high and 13% for 53 coordination numbers. No formation energy or thermal conductivity was compared.", "properties": {"density": {"bar": "met", "least_change_taken_as_resolved": "12%"}, "Young's modulus": {"bar": "missed, with an error in a change of 21% (23% among films), against a bar of 11% and 64% for predicting no change", "least_change_taken_as_resolved": "26%"}, "refractive index": {"bar": "missed, with an error in a change of 4.1% among films, against a bar of 3.5% and 19% for predicting no change", "least_change_taken_as_resolved": "7%"}, "dielectric constant κ": {"bar": "missed, with an error in a change of 37% (45% among films), against a bar of 15% and 90% for predicting no change", "least_change_taken_as_resolved": "57%"}, "Tauc gap": {"bar": "missed, with an error in a change of 23%, against a bar of 9% and 39% for predicting no change", "least_change_taken_as_resolved": "26%"}, "mean bond length": {"bar": "missed, with an error in a change of 2.7% among films, against a bar of 2% and 22% for predicting no change", "least_change_taken_as_resolved": "4%"}, "mean coordination number": {"bar": "missed, with an error in a change of 13% (15% among films), against a bar of 10% and 69% for predicting no change", "least_change_taken_as_resolved": "17%"}}}, "known_limit": "In the comparison with measurements, five of nine films with much La or Zr had a calculated κ of 1.6 to 1.8 times the measured one, though two of LaLuO₃ had a third too little. So a rise in κ that comes from adding either may not be real.", "atoms_in_the_cell": {"Al": 3, "La": 21, "O": 62, "Ti": 13}, "density_g_per_cm3": 5.277, "youngs_modulus_gpa": 79.675, "mean_coordination": 6.297, "mean_bond_length_angstrom": 2.292, "formation_energy_ev_per_atom": -3.593, "static_dielectric_constant": 20.476, "refractive_index": 2.075, "tauc_gap_ev": 4.654, "bulk_modulus_gpa": 79.466, "shear_modulus_gpa": 29.888, "electronic_dielectric_constant": 4.149, "hse06_gap_between_levels_at_gamma_ev": 4.369, "failures": [], "structure_from_the_learned_potential": {"cubic_cell_side_angstrom": 11.335, "positions_angstrom": {"Al": [[5.173, 8.353, 9.946], [1.543, 11.119, 8.273], [3.15, 3.871, 10.997]], "La": [[4.558, 5.504, 5.442], [8.749, 8.558, 3.548], [10.468, 1.662, 8.647], [4.648, 10.861, 2.131], [6.387, 3.038, 10.83], [8.02, 5.961, 9.204], [10.4, 7.297, 0.407], [8.772, 0.379, 4.975], [9.727, 3.743, 3.246], [4.101, 1.004, 5.768], [8.241, 0.327, 1.106], [3.234, 3.498, 2.748], [0.662, 1.443, 0.757], [6.732, 5.52, 2.104], [0.55, 9.823, 3.177], [3.387, 7.105, 1.066], [4.502, 0.124, 9.837], [5.869, 9.195, 6.777], [10.619, 9.047, 7.186], [7.343, 3.294, 7.011], [2.705, 7.394, 8.368]], "O": [[0.072, 3.853, 7.76], [0.683, 3.048, 2.825], [5.735, 7.086, 0.903], [6.463, 10.385, 9.017], [9.067, 4.992, 7.005], [2.411, 2.579, 5.017], [5.808, 0.909, 0.415], [6.424, 0.174, 6.439], [8.72, 1.42, 7.139], [1.519, 0.561, 3.204], [8.408, 9.826, 7.516], [8.376, 5.753, 3.997], [3.987, 2.934, 9.748], [4.654, 1.599, 3.407], [7.447, 7.998, 5.422], [7.143, 0.7, 3.196], [4.938, 3.137, 6.677], [8.269, 7.432, 1.544], [8.812, 0.052, 9.555], [0.133, 5.123, 4.913], [2.042, 5.008, 10.202], [2.851, 10.649, 0.144], [10.291, 5.542, 10.096], [0.186, 0.015, 7.217], [2.072, 5.78, 2.811], [6.64, 5.628, 6.419], [4.566, 7.079, 3.609], [0.98, 0.451, 9.851], [4.035, 7.057, 10.168], [3.461, 5.23, 7.589], [3.985, 7.702, 6.159], [10.307, 9.75, 5.015], [1.363, 8.04, 11.252], [8.676, 3.236, 9.652], [2.964, 9.08, 2.668], [4.297, 4.607, 0.798], [11.314, 3.233, 10.404], [10.483, 1.951, 4.723], [2.552, 2.609, 0.708], [9.971, 7.041, 6.003], [4.444, 10.021, 4.765], [6.051, 4.524, 8.875], [0.463, 6.342, 7.944], [0.12, 10.316, 0.73], [1.664, 7.887, 4.711], [9.697, 2.35, 0.992], [5.382, 4.157, 3.643], [5.272, 9.435, 0.017], [11.001, 7.52, 2.809], [7.234, 3.132, 1.925], [7.823, 4.955, 11.285], [9.512, 10.659, 2.726], [9.516, 8.149, 9.386], [6.68, 9.498, 2.384], [7.69, 2.768, 4.713], [6.848, 7.927, 9.534], [3.119, 0.335, 7.77], [1.369, 9.425, 8.837], [6.374, 1.701, 8.783], [10.119, 5.025, 1.342], [4.327, 9.143, 8.618], [8.202, 9.567, 0.013]], "Ti": [[4.458, 3.925, 8.252], [9.601, 3.908, 11.224], [6.442, 2.407, 3.389], [8.224, 9.46, 9.473], [7.428, 0.367, 8.123], [6.826, 8.564, 0.883], [0.449, 4.742, 9.349], [1.372, 9.861, 10.826], [0.83, 6.521, 3.836], [10.87, 5.415, 6.66], [0.91, 1.948, 4.225], [8.183, 6.339, 5.677], [3.593, 8.411, 4.349]]}}, "structure_relaxed_by_dft": {"cubic_cell_side_angstrom": 11.322, "positions_angstrom": {"Al": [[5.171, 8.34, 9.939], [1.552, 11.11, 8.262], [3.157, 3.86, 10.992]], "La": [[4.576, 5.498, 5.448], [8.744, 8.52, 3.548], [10.454, 1.66, 8.637], [4.669, 10.856, 2.165], [6.38, 3.041, 10.819], [7.999, 5.943, 9.197], [10.365, 7.303, 0.384], [8.756, 0.355, 4.976], [9.698, 3.74, 3.235], [4.103, 1.01, 5.756], [8.238, 0.318, 1.123], [3.224, 3.501, 2.755], [0.665, 1.449, 0.764], [6.709, 5.511, 2.086], [0.55, 9.816, 3.154], [3.366, 7.107, 1.078], [4.503, 0.121, 9.84], [5.848, 9.197, 6.761], [10.621, 9.025, 7.182], [7.347, 3.287, 6.996], [2.708, 7.378, 8.356]], "O": [[0.059, 3.848, 7.744], [0.684, 3.044, 2.82], [5.715, 7.098, 0.906], [6.459, 10.367, 8.998], [9.047, 5.001, 7.007], [2.41, 2.6, 5.017], [5.806, 0.908, 0.414], [6.415, 0.186, 6.427], [8.713, 1.418, 7.131], [1.524, 0.563, 3.219], [8.415, 9.827, 7.505], [8.337, 5.753, 3.996], [3.982, 2.906, 9.748], [4.634, 1.605, 3.4], [7.44, 8.007, 5.421], [7.108, 0.69, 3.208], [4.951, 3.13, 6.654], [8.249, 7.418, 1.535], [8.802, 0.057, 9.546], [0.11, 5.117, 4.89], [2.048, 4.993, 10.194], [2.845, 10.624, 0.159], [10.283, 5.532, 10.069], [0.191, 0.022, 7.209], [2.069, 5.768, 2.797], [6.626, 5.658, 6.457], [4.559, 7.062, 3.605], [0.996, 0.449, 9.841], [4.02, 7.054, 10.166], [3.449, 5.202, 7.58], [3.965, 7.691, 6.159], [10.31, 9.731, 4.999], [1.335, 8.032, 11.258], [8.662, 3.227, 9.643], [2.958, 9.062, 2.667], [4.321, 4.595, 0.791], [11.311, 3.222, 10.393], [10.455, 1.932, 4.689], [2.561, 2.606, 0.725], [9.952, 7.036, 5.993], [4.42, 10.013, 4.766], [6.028, 4.512, 8.854], [0.476, 6.348, 7.92], [0.109, 10.333, 0.733], [1.649, 7.867, 4.705], [9.688, 2.336, 0.977], [5.386, 4.147, 3.651], [5.28, 9.435, 0.012], [10.991, 7.519, 2.776], [7.242, 3.121, 1.932], [7.821, 4.954, 11.265], [9.493, 10.631, 2.723], [9.518, 8.142, 9.356], [6.691, 9.488, 2.388], [7.693, 2.771, 4.704], [6.842, 7.917, 9.506], [3.127, 0.348, 7.762], [1.375, 9.415, 8.819], [6.355, 1.697, 8.771], [10.091, 5.014, 1.329], [4.327, 9.124, 8.608], [8.215, 9.544, 0.006]], "Ti": [[4.443, 3.89, 8.239], [9.612, 3.898, 11.198], [6.435, 2.416, 3.396], [8.22, 9.45, 9.443], [7.417, 0.373, 8.118], [6.828, 8.559, 0.884], [0.455, 4.739, 9.33], [1.364, 9.854, 10.823], [0.819, 6.51, 3.816], [10.855, 5.414, 6.652], [0.906, 1.954, 4.229], [8.164, 6.34, 5.684], [3.581, 8.391, 4.349]]}}, "run_times": ["melt and quench on the learned potential PET-MAD-S 1.6 (with VASP's single points, to correct its pressure), 6 runs (96 to 104 atoms): 8,470 to 15,802 s each on 4 vCPUs (AMD EPYC).", "r²SCAN+rVV10 relaxation in VASP, 6 runs (96 to 104 atoms): 485 to 1,118 s each on 16 vCPUs (AMD EPYC, Intel Xeon).", "r²SCAN response to a field in VASP, 4 runs (96 to 101 atoms): 2,272 to 3,753 s each on 16 vCPUs (AMD EPYC).", "r²SCAN+rVV10 force constants in VASP, 4 runs (96 to 101 atoms): 808 to 1,814 s each on 16 vCPUs (AMD EPYC, Intel Xeon).", "r²SCAN+rVV10 elastic constants in VASP, 6 runs (96 to 104 atoms): 1,541 to 2,948 s each on 16 vCPUs (AMD EPYC, Intel Xeon).", "HSE06 levels in VASP, 4 runs (96 to 101 atoms): 325 to 611 s each on 16 vCPUs (AMD EPYC, Intel Xeon).", "r²SCAN optical spectrum in VASP, 4 runs (96 to 101 atoms): 947 to 1,651 s each on 16 vCPUs (AMD EPYC, Intel Xeon)."]}